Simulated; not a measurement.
{"formula": "Li4RhPdTl2", "space_group": "P-4m2", "property": "relaxed structure and formation energy", "method": {"name": "r²SCAN", "program": "our DFT code", "known_error": "On alloys and other crystals with few anions or none in our tests, it missed measured formation enthalpies by 0.05 eV per atom and volumes by 1.5% on average. Its competing phases and elements may have used any of our builds. Put on one zero, their energies agreed within 0.13 meV per atom in nine of ten, but about one magnetic run in fifty ended in another state."}, "notes": ["A learned potential took the relaxation's first steps, and DFT finished it. No distortion of lower symmetry was looked for, except any that an order of spins or orbitals brings, so the crystal may be unstable against one.", "The values with spin–orbit coupling rest on a further run, with no atom moved. All the others leave it out. In our tests on six compounds, our DFT code and VASP differed by 0.01 eV per atom on average in the coupling's effect on the formation energy.", "The hull is built from a list of measured and predicted phases of these elements, in the same method. Most of those were relaxed by a learned potential and then loosely by DFT, which in a few left the potential's cell as it was.", "In our tests the cohesive energies of 22 transition metals missed by 0.4 eV per atom on average, and a compound carries its elements' errors in proportion.", "Without spin–orbit coupling, which lowers free atoms of Tl, Pb, Bi and Po, the cohesive energy is too high.", "The states at the Fermi level are averaged over about 0.1 eV.", "A label such as Li1 counts that element's sites, in the structure's order.", "Our list of phases has no other structure of this formula, so none was compared."], "values": {"formation_energy_eV_per_atom": -0.321, "energy_above_hull_meV_per_atom": 0, "cohesive_energy_eV_per_atom": 2.82, "band_gap_eV": 0.0, "states_at_fermi_level_per_eV_per_atom": 0.39, "unenhanced_sommerfeld_coefficient_mJ_per_K2_per_mol_of_atoms": 0.92, "density_g_per_cm3": 8.25, "volume_Å3_per_atom": 16.25, "magnetic_order": "none", "formation_energy_with_spin_orbit_eV_per_atom": -0.344, "band_gap_with_spin_orbit_eV": 0.0, "states_at_fermi_level_with_spin_orbit_per_eV_per_atom": 0.39, "dimensions_of_bonding": 3, "is_polar": false, "nearest_neighbours_Å": {"Li–Tl": 2.73, "Rh–Tl": 2.73, "Li–Li": 2.76, "Li–Pd": 2.76}, "neighbours": {"Li1": "4 Tl at 2.73 Å, 4 Li at 2.77 Å, 4 Rh at 3.19 Å and 2 Pd at 3.19 Å", "Li2": "4 Li at 2.76 Å, 4 Tl at 2.80 Å, 4 Pd at 3.19 Å and 2 Rh at 3.19 Å", "Li3": "4 Li (2 at 2.76 and 2 at 2.77 Å), 2 Pd at 2.76 Å, 2 Rh at 2.77 Å and 6 Tl (1 at 3.14, 4 at 3.19 and 1 at 3.24 Å)", "Rh": "4 Tl at 2.73 Å and 10 Li (4 at 2.77 and 6 at 3.19 Å)", "Pd": "10 Li (4 at 2.76 and 6 at 3.19 Å) and 4 Tl at 2.80 Å", "Tl": "10 Li (4 at 2.73 to 2.80 and 6 at 3.14 to 3.24 Å), 2 Rh at 2.73 Å and 2 Pd at 2.80 Å"}, "lowest_mixture_of_other_formulas": [{"formula": "Li2PdTl", "space_group": "F-43m", "share_of_atoms": 0.5, "formation_energy_eV_per_atom": -0.389, "structure_is_by_analogy": true}, {"formula": "Li2RhTl", "space_group": "F-43m", "share_of_atoms": 0.5, "formation_energy_eV_per_atom": -0.248, "structure_is_by_analogy": true}], "energy_above_that_mixture_meV_per_atom": -3}, "structure": {"cell": {"a": 4.513, "c": 6.384}, "sites": [["Li", "1a", 0, 0, 0], ["Li", "1c", 0.5, 0.5, 0.5], ["Li", "2g", 0, 0.5, 0.2506], ["Rh", "1b", 0.5, 0.5, 0], ["Pd", "1d", 0, 0, 0.5], ["Tl", "2g", 0, 0.5, 0.7589]], "relaxed_in": "r²SCAN", "before_relaxation": {"source": "a calculated one from the Open Quantum Materials Database", "space_group": "P-4m2", "cell": {"a": 4.53, "c": 6.427}, "sites": [["Li", "1a", 0, 0, 0], ["Li", "1c", 0.5, 0.5, 0.5], ["Li", "2g", 0, 0.5, 0.2496], ["Rh", "1b", 0.5, 0.5, 0], ["Pd", "1d", 0, 0, 0.5], ["Tl", "2g", 0, 0.5, 0.7577]]}}, "notes_on_the_results": {"notes": ["The formation energy is relative to bcc Li, fcc Rh, fcc Pd (ferromagnetic in r²SCAN, unlike the real metal; the moments lower that metal by about 10 meV per Pd atom) and hcp Tl.", "No lower state came from starting with parallel or opposed spins."]}, "run_times": {"relaxation_and_ground_state": ["The learned potential PET-MAD, first guess at the structure, which DFT may not use (8 atoms): 12 s on 4 vCPUs (AMD EPYC).", "Our DFT code, r²SCAN single point, 8 runs: from 9 s (8 atoms, 256 k-points, light settings) to 30 s (16 atoms, 128 k-points, spin-polarised, light settings) on 4 vCPUs (Intel Xeon), summing to 2.9 min.", "Our DFT code, r²SCAN single point (16 atoms, 128 k-points, spin-polarised, light settings): 16 s on 16 vCPUs (Intel Xeon).", "Our DFT code, r²SCAN relaxation (8 atoms, 256 k-points, 4 steps): 22 s on 4 vCPUs (Intel Xeon).", "Our DFT code, r²SCAN single point with band energies (8 atoms, 360 k-points, bands at 186 k-points): 20 s on 4 vCPUs (Intel Xeon).", "Our DFT code, r²SCAN single point with density of states (8 atoms, 245 k-points, 1,960-point k-mesh for the density of states): 13 s on 4 vCPUs (Intel Xeon).", "Our DFT code, r²SCAN+SOC single point with density of states (8 atoms, 245 k-points, 1,960-point k-mesh for the density of states): 24 s on 16 vCPUs (Intel Xeon).", "Together these used 27 vCPU-minutes."]}}